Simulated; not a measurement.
{"material": "amorphous SiO₂/largely crystalline HfO₂ with an oxide layer of 75% Ta and 25% Pr", "family": "dipole layers between amorphous silica and largely crystalline hafnia", "design": {"dopant": "Pr", "codopant": "Ta", "share": 75}, "added_cations_1e14_per_cm2": {"Pr": 1.81, "Ta": 5.44}, "method": "Learned potentials made this structure. NEP89 quenched the two films, and PET-MAD relaxed them, and then, with every mass set to 25 u, melted the middle of the stack at 5000 K, held it at 3200 K for 4.5 ps, cooled it to 1400 K in 9 ps and then to 100 K, and relaxed it. r²SCAN in our DFT code at 500 eV (PAW, Γ point, dipole correction) then relaxed it for up to 12 steps, towards 0.12 eV/Å. Atoms tagged 0 stayed where the potentials put them, and those tagged 2 moved as one body. The undoped stacks' and crystalline oxides' values were calculated beforehand in our DFT code, with the same PAW files. A threshold shift is the vacuum step of a blank, which is the same stack with a layer of HfO₂, less this stack's. The learned potential is poor for open 4f shells, so it melted La in place of Pr, and only the DFT relaxation tells the two apart. There Pr is trivalent, with its 4f electrons held in the core, so their levels are left out of the gap.", "check_against_measurements": "This method missed its check: for six elements, differences between mean shifts were 0.32 V off, where 0.25 was allowed and predicting no change gives 0.44. That supports a large change's direction, and not its size. The other quantities are unchecked. No measured shift was compared for Pr.", "limits": "There is no silicon channel, gate metal or fixed charge, and the layer was put at the interface by hand. The potentials have no explicit long-range electrostatics. PET-MAD's energies favour large dipoles more than r²SCAN's do, so it probably exaggerates differences between layers. The slab's free faces can set its gap. The melt's height is fixed by an assumed volume for each oxide, which the added thickness mostly repeats.", "note": "This is one small glass. Its step scatters from glass to glass by 0.6 to 1.2 V, depending on the layer, so only the mean of many is a prediction. A state's shares are as our DFT code divides it among the atoms, and another division would give other shares.", "caution": "Some of these results are doubtful; see the notes after them.", "zero_of_the_shifts": "The blank only adds HfO₂ to HfO₂, which should shift nothing, yet its vacuum step lies 0.26 ± 0.05 V from that of the stack with no layer, for an unknown cause. So the zero of these shifts is unsure by about that much, and those from the blank were mostly more negative than the measured ones. This layer's mean shift is negative from the blank and positive from the stack with no layer, so the calculation doesn't show which way it moves a threshold.", "threshold_shift_of_all_cells_V": {"mean": -0.26, "standard_error": 0.074, "cells": 127, "mean_from_the_stack_with_no_layer": 0.009}, "r2SCAN": {"vacuum_step_hafnia_less_silica_eV": -0.55, "slab_gap_eV": 3.669, "highest_filled_state_shares": {"Si": 0.0, "O": 0.95, "Hf": 0.05, "Ta": 0.0, "Pr": 0.0}, "lowest_empty_state_shares": {"Si": 0.0, "O": 0.34, "Hf": 0.06, "Ta": 0.58, "Pr": 0.01}, "threshold_shift_V": -0.842, "largest_force_left_eV_per_angstrom": 0.466, "dopants": {"Pr": {"effective_coordination_number": 5.64, "oxygen_bond_angstrom": 2.383, "share_of_its_oxygens_on_Si": 0.25, "share_of_its_oxygens_on_Hf": 0.67}, "Ta": {"effective_coordination_number": 4.74, "oxygen_bond_angstrom": 1.918, "share_of_its_oxygens_on_Si": 0.08, "share_of_its_oxygens_on_Hf": 0.76}}, "Si_O_Si_bridges": 46, "oxygens_on_one_Si": 4, "O_O_bonds": 0}, "structure_from_the_learned_potentials": {"cell_angstrom": [10.5, 10.5, 30.0], "elements": "Si O O O O O O O O O Si Si O Si O O O O O Si O O Si Si Si O O Si O O O O O Si Si Si Si O O O Si O Si O O Si O Si O O O O O O O Si Si O O Si O Si Si O O Si O O O O O Si Hf Hf O Hf Hf O O O Hf O Hf O O O O O O O O O O O Hf Hf O O O O O O O O O O O Hf O O O Hf O Hf Hf O Hf O O Hf O Hf Hf O O Hf O O Hf O O Hf Hf O Hf O O O Hf O Hf O O Hf O O O O O O Ta O O Pr Ta Ta Pr O O O O Ta O O O O Ta O O Ta", "tags": "01001000000011111010000110011010001111010101011010101011001001100001111011121212221222222221112211222112122112121211121212221112211121211112122111111111111111111111111111", "positions_angstrom": [[1.001, 0.464, 6.413], [0.634, 9.369, 10.469], [0.733, 9.462, 5.786], [10.414, 1.648, 6.071], [2.696, 8.66, 11.909], [9.079, 9.995, 8.75], [3.467, 5.588, 7.625], [7.79, 6.24, 5.425], [2.524, 7.428, 5.8], [0.857, 7.606, 7.738], [3.625, 1.691, 6.876], [9.263, 5.832, 6.007], [8.982, 10.484, 12.572], [4.095, 9.366, 11.691], [5.925, 2.127, 12.616], [6.982, 4.312, 12.205], [7.394, 6.784, 11.792], [1.061, 4.887, 7.974], [8.727, 2.43, 12.536], [0.24, 6.236, 8.367], [2.949, 3.075, 7.363], [9.174, 3.035, 8.104], [0.988, 7.881, 6.135], [7.962, 5.337, 11.398], [2.977, 4.329, 11.406], [4.939, 6.402, 5.476], [7.831, 2.153, 6.046], [9.81, 1.295, 12.021], [0.141, 6.279, 9.944], [4.55, 7.909, 7.557], [4.854, 1.706, 10.302], [6.599, 3.22, 8.104], [0.977, 0.293, 8.018], [2.572, 4.368, 8.237], [7.285, 2.732, 11.916], [0.023, 10.467, 9.384], [0.327, 5.823, 11.48], [7.363, 9.071, 10.602], [10.41, 6.859, 5.415], [5.324, 8.424, 12.198], [3.802, 6.824, 6.592], [7.526, 2.412, 10.343], [9.294, 2.764, 6.481], [8.01, 4.848, 9.837], [5.089, 1.95, 6.209], [6.414, 7.868, 11.13], [2.994, 4.197, 9.784], [7.906, 3.385, 9.081], [1.428, 4.689, 11.747], [3.947, 0.714, 8.11], [4.051, 0.309, 12.458], [9.305, 6.053, 7.632], [10.158, 1.212, 10.404], [6.349, 5.993, 7.586], [3.973, 5.279, 12.21], [4.51, 1.737, 11.862], [7.565, 9.588, 9.08], [6.233, 4.165, 5.65], [0.609, 7.212, 12.202], [6.339, 5.727, 5.98], [6.504, 0.295, 8.855], [4.958, 0.451, 9.297], [1.079, 8.734, 11.941], [2.498, 0.951, 5.965], [7.126, 8.416, 8.061], [6.422, 2.822, 6.517], [9.533, 4.225, 5.755], [9.438, 5.215, 12.011], [5.682, 7.144, 9.876], [3.358, 2.84, 12.042], [4.414, 9.661, 10.121], [5.906, 7.376, 8.292], [1.763, 9.082, 20.265], [7.797, 0.047, 18.965], [7.527, 9.518, 14.942], [8.915, 7.052, 24.156], [5.269, 8.794, 19.86], [1.911, 8.306, 22.572], [0.73, 7.454, 19.82], [1.914, 0.331, 22.767], [3.664, 9.718, 23.056], [5.414, 8.306, 22.574], [9.352, 2.624, 20.355], [0.167, 5.902, 24.58], [3.664, 3.095, 24.527], [8.914, 5.579, 22.77], [0.164, 8.342, 24.529], [5.412, 3.055, 22.571], [7.16, 3.094, 24.526], [7.163, 8.344, 24.532], [3.665, 0.655, 24.58], [4.895, 10.214, 16.424], [3.644, 4.368, 20.914], [0.041, 9.635, 21.0], [3.664, 4.467, 23.056], [0.164, 9.717, 23.058], [6.732, 5.395, 18.272], [0.668, 1.812, 20.579], [0.164, 3.094, 24.525], [7.163, 0.655, 24.585], [1.914, 3.057, 22.571], [6.629, 8.835, 17.98], [9.379, 1.256, 18.82], [3.665, 5.904, 24.583], [5.398, 6.928, 20.195], [8.913, 8.306, 22.574], [5.416, 0.33, 22.766], [0.302, 8.111, 17.426], [7.266, 1.065, 17.238], [5.413, 5.581, 22.767], [0.344, 4.307, 20.914], [7.163, 9.717, 23.06], [7.275, 7.026, 15.877], [1.915, 7.051, 24.154], [5.359, 5.054, 19.756], [1.544, 6.382, 17.789], [5.673, 2.111, 20.7], [8.913, 0.33, 22.771], [3.565, 1.721, 20.647], [5.414, 1.802, 24.154], [1.041, 2.893, 16.156], [8.914, 1.802, 24.156], [5.413, 7.052, 24.156], [7.162, 5.905, 24.58], [5.333, 3.0, 18.975], [2.887, 3.557, 16.851], [2.268, 0.146, 15.393], [0.164, 0.654, 24.581], [1.915, 1.804, 24.154], [9.02, 6.244, 20.08], [3.246, 1.402, 17.549], [0.152, 5.428, 19.22], [7.162, 4.468, 23.056], [9.229, 8.976, 18.606], [0.165, 4.467, 23.055], [9.993, 0.837, 15.119], [6.77, 4.046, 20.883], [7.31, 9.195, 20.61], [9.14, 8.108, 20.466], [1.917, 5.582, 22.764], [1.52, 1.755, 14.55], [3.66, 8.345, 24.526], [8.913, 3.056, 22.572], [5.355, 1.633, 17.474], [0.681, 1.691, 12.76], [3.999, 5.406, 18.158], [2.148, 8.311, 16.368], [3.839, 8.457, 18.314], [3.088, 2.923, 14.683], [3.647, 9.438, 20.896], [2.191, 2.935, 20.501], [9.97, 8.539, 15.698], [4.778, 7.545, 15.906], [9.29, 2.406, 16.829], [2.988, 10.025, 16.985], [6.27, 8.703, 16.17], [4.739, 4.441, 14.177], [8.024, 4.175, 15.949], [4.89, 3.223, 16.379], [5.64, 0.409, 19.297], [1.898, 3.713, 18.741], [9.425, 9.776, 14.359], [9.65, 6.34, 17.488], [3.112, 5.346, 15.737], [1.505, 9.759, 18.355], [0.57, 9.405, 13.316], [3.31, 6.758, 17.051], [9.388, 3.882, 18.73], [7.603, 1.464, 20.564], [7.939, 5.687, 16.971]]}, "structure_after_r2SCAN": {"cell_angstrom": [10.5, 10.5, 30.0], "elements": "Si O O O O O O O O O Si Si O Si O O O O O Si O O Si Si Si O O Si O O O O O Si Si Si Si O O O Si O Si O O Si O Si O O O O O O O Si Si O O Si O Si Si O O Si O O O O O Si Hf Hf O Hf Hf O O O Hf O Hf O O O O O O O O O O O Hf Hf O O O O O O O O O O O Hf O O O Hf O Hf Hf O Hf O O Hf O Hf Hf O O Hf O O Hf O O Hf Hf O Hf O O O Hf O Hf O O Hf O O O O O O Ta O O Pr Ta Ta Pr O O O O Ta O O O O Ta O O Ta", "tags": "01001000000011111010000110011010001111010101011010101011001001100001111011121212221222222221112211222112122112121211121212221112211121211112122111111111111111111111111111", "positions_angstrom": [[1.001, 0.464, 6.413], [0.81, 9.392, 10.346], [0.733, 9.462, 5.786], [10.414, 1.648, 6.071], [2.856, 8.368, 11.62], [9.079, 9.995, 8.75], [3.467, 5.588, 7.625], [7.79, 6.24, 5.425], [2.524, 7.428, 5.8], [0.857, 7.606, 7.738], [3.625, 1.691, 6.876], [9.263, 5.832, 6.007], [9.444, 10.099, 12.423], [4.164, 9.278, 11.614], [5.832, 2.13, 12.55], [7.228, 4.15, 12.286], [7.387, 6.676, 11.829], [1.061, 4.887, 7.974], [8.566, 1.927, 12.561], [0.24, 6.236, 8.367], [2.949, 3.075, 7.363], [9.174, 3.035, 8.104], [0.988, 7.881, 6.135], [8.068, 5.271, 11.441], [3.016, 4.251, 11.405], [4.939, 6.402, 5.476], [7.831, 2.153, 6.046], [9.886, 1.119, 12.01], [0.203, 6.343, 9.951], [4.55, 7.909, 7.557], [4.85, 1.681, 10.305], [6.599, 3.22, 8.104], [0.977, 0.293, 8.018], [2.572, 4.368, 8.237], [7.286, 2.56, 11.889], [0.041, 10.458, 9.356], [0.421, 5.967, 11.507], [7.436, 9.007, 10.588], [10.41, 6.859, 5.415], [5.432, 8.44, 12.201], [3.802, 6.824, 6.592], [7.544, 2.382, 10.311], [9.294, 2.764, 6.481], [8.052, 4.819, 9.87], [5.089, 1.95, 6.209], [6.485, 7.813, 11.13], [2.968, 4.218, 9.778], [7.906, 3.385, 9.081], [1.629, 4.976, 11.821], [3.947, 0.714, 8.11], [3.93, 0.232, 12.372], [9.305, 6.053, 7.632], [10.177, 1.185, 10.381], [6.349, 5.993, 7.586], [4.257, 4.872, 12.157], [4.385, 1.716, 11.839], [7.565, 9.588, 9.08], [6.233, 4.165, 5.65], [0.517, 7.419, 12.215], [6.339, 5.727, 5.98], [6.504, 0.295, 8.855], [4.968, 0.454, 9.285], [1.298, 8.794, 11.799], [2.498, 0.951, 5.965], [7.126, 8.416, 8.061], [6.422, 2.822, 6.517], [9.533, 4.225, 5.755], [9.568, 5.249, 12.003], [5.718, 7.123, 9.879], [3.071, 2.646, 11.825], [4.516, 9.622, 10.073], [5.906, 7.376, 8.292], [2.667, 8.761, 19.947], [8.613, -0.203, 18.687], [8.078, 9.263, 14.759], [9.828, 6.802, 23.871], [6.117, 8.531, 19.658], [2.824, 8.056, 22.286], [1.504, 7.193, 19.537], [2.827, 0.082, 22.481], [4.577, 9.468, 22.77], [6.326, 8.056, 22.288], [10.201, 2.34, 20.082], [1.08, 5.652, 24.294], [4.576, 2.846, 24.241], [9.827, 5.33, 22.485], [1.077, 8.092, 24.243], [6.325, 2.806, 22.285], [8.073, 2.844, 24.241], [8.076, 8.095, 24.246], [4.578, 0.405, 24.295], [5.543, 9.876, 16.195], [4.571, 4.103, 20.633], [0.964, 9.373, 20.707], [4.577, 4.217, 22.77], [1.077, 9.467, 22.773], [7.487, 5.096, 17.889], [1.545, 1.573, 20.288], [1.077, 2.844, 24.239], [8.076, 0.405, 24.3], [2.827, 2.807, 22.285], [7.331, 8.505, 17.732], [10.181, 0.998, 18.531], [4.578, 5.655, 24.297], [6.527, 6.7, 19.959], [9.826, 8.057, 22.288], [6.329, 0.081, 22.481], [1.02, 7.819, 17.148], [7.995, 0.79, 16.969], [6.326, 5.331, 22.482], [1.228, 4.073, 20.62], [8.076, 9.467, 22.775], [7.903, 6.766, 15.488], [2.828, 6.802, 23.868], [6.293, 4.84, 19.544], [2.194, 6.064, 17.542], [6.55, 1.871, 20.426], [9.826, 0.08, 22.486], [4.442, 1.468, 20.374], [6.327, 1.552, 23.868], [1.605, 2.404, 15.82], [9.827, 1.553, 23.87], [6.326, 6.802, 23.871], [8.075, 5.656, 24.295], [6.235, 2.745, 18.675], [3.433, 2.919, 16.508], [2.828, -0.103, 15.278], [1.077, 0.405, 24.295], [2.828, 1.554, 23.868], [9.772, 6.029, 19.847], [3.98, 1.057, 17.411], [0.85, 5.193, 18.984], [8.075, 4.218, 22.77], [9.984, 8.718, 18.307], [1.078, 4.218, 22.769], [10.47, 0.474, 15.053], [7.712, 3.779, 20.6], [8.186, 8.99, 20.364], [10.001, 7.9, 20.203], [2.83, 5.332, 22.478], [1.989, 1.319, 14.138], [4.573, 8.096, 24.24], [9.826, 2.806, 22.286], [6.082, 1.315, 17.26], [0.627, 1.786, 12.749], [4.84, 5.423, 18.176], [2.873, 7.979, 16.13], [4.459, 8.211, 18.229], [3.606, 2.489, 14.306], [4.509, 9.187, 20.664], [3.074, 2.683, 20.211], [10.672, 8.174, 15.37], [5.4, 7.164, 15.722], [9.888, 2.205, 16.569], [3.626, 9.697, 16.773], [6.853, 8.381, 15.962], [5.281, 4.215, 14.113], [8.769, 3.972, 15.552], [5.499, 2.755, 16.034], [6.466, 0.126, 19.063], [2.801, 3.38, 18.415], [9.926, 9.468, 14.232], [10.316, 6.109, 17.221], [3.764, 4.861, 15.749], [2.171, 9.482, 18.082], [1.246, 9.664, 13.146], [3.985, 6.392, 16.923], [10.19, 3.605, 18.475], [8.453, 1.191, 20.308], [8.656, 5.473, 16.581]]}, "notes_on_the_results": {"known_limit": "Where our DFT code holds a lanthanide's 4f shell in the core, it uses pslibrary's PAW files with an added f projector. That projector was set by agreement with VASP, so a repeat in VASP isn't wholly independent. "}, "run_times": ["melt and quench of 2 cells with the learned potential PET-MAD, 64 runs (170 atoms): 3,091 to 5,997 s each on 4 vCPUs (AMD EPYC, Intel Xeon).", "r²SCAN relaxation in our DFT code, 128 runs (170 atoms): 136 to 836 s each on 16 vCPUs (AMD EPYC, Intel Xeon).", "HSE06 single point in our DFT code, 4 runs (170 atoms): 491 to 578 s each on 16 vCPUs (AMD EPYC)."]}